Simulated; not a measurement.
{"formula": "CrP4O11", "space_group": "P-1", "property": "Bader charges", "method": {"name": "r²SCAN+U (U = 1 eV on Cr), with Bader's analysis of the density", "program": "our DFT code", "known_error": "In our tests on over 100 crystals, our DFT code's and VASP's mean charges of an element differed by 0.01 e in the median, and by about 0.3 e at most, in perchlorates, where our DFT code's match a calculation with all the electrons."}, "notes": ["Sites are numbered by element in the order of the structure's list, and are given only where an element's atoms differ by 0.05 e or more.", "A Bader charge is not an oxidation state: in a salt it's usually smaller, and in an alloy it also counts how the atoms share the space.", "Our own script averages the atoms' charges, and gives any maximum of the density on a bond between two like atoms of a non-metal or metalloid to those atoms.", "The remaining notes are on the crystal's structure and ground state.", "In our tests on oxides, the gap in r²SCAN with a U missed measured ones by 0.5 eV on average, and was about as often too wide as too narrow.", "r²SCAN+U can choose the wrong magnetic order, or give one to a crystal that really has none."], "caution": "The crystal's structure or ground state is in some doubt; see the notes after the results.", "structure": {"cell": {"a": 9.39, "b": 9.468, "c": 10.768, "alpha": 69.35, "beta": 70.69, "gamma": 89.19}, "sites": [["Cr", "2i", 0.2291, 0.2698, 0.499], ["Cr", "2i", 0.2562, 0.7716, 0.9865], ["P", "2i", 0.092, 0.4419, 0.2461], ["P", "2i", 0.1012, 0.9018, 0.2426], ["P", "2i", 0.0983, 0.2272, 0.097], ["P", "2i", 0.2325, 0.5814, 0.6193], ["P", "2i", 0.2598, 0.9105, 0.4399], ["P", "2i", 0.4144, 0.1002, 0.7176], ["P", "2i", 0.4185, 0.2375, 0.9297], ["P", "2i", 0.4411, 0.5757, 0.7771], ["O", "2i", 0.0375, 0.7523, 0.9401], ["O", "2i", 0.051, 0.1851, 0.6867], ["O", "2i", 0.0938, 0.0792, 0.2249], ["O", "2i", 0.0815, 0.3385, 0.3896], ["O", "2i", 0.0811, 0.5392, 0.7526], ["O", "2i", 0.1528, 0.3557, 0.1362], ["O", "2i", 0.1832, 0.592, 0.1762], ["O", "2i", 0.1947, 0.8501, 0.3497], ["O", "2i", 0.1834, 0.0256, 0.4886], ["O", "2i", 0.1995, 0.904, 0.1025], ["O", "2i", 0.2354, 0.5221, 0.511], ["O", "2i", 0.2397, 0.2316, 0.9635], ["O", "2i", 0.2611, 0.7613, 0.5674], ["O", "2i", 0.3018, 0.9674, 0.8129], ["O", "2i", 0.3284, 0.6311, 0.8765], ["O", "2i", 0.3577, 0.526, 0.686], ["O", "2i", 0.381, 0.2221, 0.6032], ["O", "2i", 0.4113, 0.3335, 0.3157], ["O", "2i", 0.4317, 0.9644, 0.3503], ["O", "2i", 0.478, 0.4108, 0.863], ["O", "2i", 0.4745, 0.1822, 0.8031], ["O", "2i", 0.4664, 0.1585, 0.0494]], "relaxed_in": "r²SCAN+U (U = 1 eV on Cr)", "starting_structure": "a calculated one from the Materials Project"}, "values": {"mean_charges_e": {"Cr": 1.62, "P": 3.88, "O": -1.56}, "charges_of_unlike_sites_e": {"O1": -1.52, "O2": -1.52, "O3": -1.6, "O4": -1.53, "O5": -1.59, "O6": -1.6, "O7": -1.52, "O8": -1.6, "O9": -1.52, "O10": -1.53, "O11": -1.51, "O12": -1.6, "O13": -1.61, "O14": -1.52, "O15": -1.54, "O16": -1.6, "O17": -1.53, "O18": -1.53, "O19": -1.6, "O20": -1.6, "O21": -1.6, "O22": -1.52}, "mean_basin_volumes_Å3": {"Cr": 10.6, "P": 2.9, "O": 16.7}}, "ground_state": {"method": "r²SCAN+U", "program": "our DFT code", "energy_above_hull_meV_per_atom": 67, "magnetic_order": "ferromagnetic", "kind_of_order_is_decided_in_this_method": false}, "notes_on_the_results": {"notes": ["The remaining notes are on the crystal's structure and ground state.", "The magnetic order is undecided, since the lowest states are too close to rank with confidence."]}, "run_times": {"this_property": ["Our DFT code, r²SCAN+U single point with Bader charges (64 atoms, 4×4×4 k-mesh, spin-polarised): 9.2 min on 16 vCPUs (Intel Xeon)."]}}